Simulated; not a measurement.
{"formula": "Ta2Pt3Se8", "space_group": "Pbam", "property": "band gap", "method": {"name": "HSE06, without phonons or spin–orbit coupling, but for the values that name the coupling", "program": "dft", "known_error": "In our tests on nine compounds of Pd, Pt or Ir without moments, none an oxide, fluoride or chloride, HSE06 missed the measured gap by 0.3 eV on average, either way."}, "notes": ["The change that spin–orbit coupling makes to the gap is from HSE06 made self-consistent with it.", "Coordinates of k are in the reciprocal axes of the conventional cell."], "structure": {"cell": {"a": 11.07, "b": 15.297, "c": 3.587}, "sites": [["Pt", "2a", 0, 0, 0], ["Pt", "4g", 0.1441, 0.2778, 0], ["Ta", "4h", 0.2006, 0.8749, 0.5], ["Se", "4g", 0.0308, 0.8418, 0], ["Se", "4g", 0.2216, 0.9996, 0], ["Se", "4h", 0.0667, 0.3747, 0.5], ["Se", "4h", 0.2347, 0.7085, 0.5]], "relaxed_in": "r²SCAN", "starting_structure": "a calculated one from the Materials Project"}, "values": {"band_gap_eV": 1.17, "gap_type": "indirect", "valence_top_at": "zone-boundary point k = (0, 0.5, 0)", "conduction_bottom_at": "Γ", "least_direct_gap_eV": 1.31, "least_direct_gap_at": "Γ", "band_gap_with_spin_orbit_eV": 1.14, "least_direct_gap_with_spin_orbit_eV": 1.21}, "ground_state": {"method": "r²SCAN", "program": "dft", "energy_above_hull_meV_per_atom": 0, "band_gap_eV": 0.86, "band_gap_with_spin_orbit_eV": 0.81, "magnetic_order": "none"}, "notes_on_the_results": {"notes": ["At their nearest, the two edges' k-points lie 0.21 Å⁻¹ apart."]}, "run_times": {"this_property": ["HSE06 single point with band energies (26 atoms, 24 k-points, bands at 5 k-points): 78 s on 32 vCPUs (AMD EPYC).", "HSE06 single point with band energies (26 atoms, 10 k-points, bands at 1 k-point): 53 s on 16 vCPUs (AMD EPYC).", "HSE06 single point (26 atoms, 24 k-points): 4.5 min on 32 vCPUs (AMD EPYC).", "HSE06+SOC single point with band energies (26 atoms, 10 k-points, bands at 1 k-point): 20 min on 8 vCPUs (AMD EPYC).", "Together these used 6.0 vCPU-hours."]}}